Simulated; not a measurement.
{"material": "amorphous SiO₂/largely crystalline HfO₂ with an oxide layer of 50% Ag and 50% Lu, at 10.9×10¹⁴ cations/cm²", "family": "thinner and thicker dipole layers between amorphous silica and largely crystalline hafnia", "design": {"dopant": "Lu", "codopant": "Ag", "share": 50, "cations": 12}, "added_cations_1e14_per_cm2": {"Ag": 5.44, "Lu": 5.44}, "method": "Learned potentials made this structure. NEP89 quenched the two films, and PET-MAD relaxed them, and then, with every mass set to 25 u, melted the middle of the stack at 5000 K, held it at 3200 K for 4.5 ps, cooled it to 1400 K in 9 ps and then to 100 K, and relaxed it. r²SCAN at 500 eV (PAW, Γ point, dipole correction) then relaxed it for up to 12 steps, towards 0.12 eV/Å. Atoms tagged 0 stayed where the potentials put them, and those tagged 2 moved as one body. The undoped stacks' and crystalline oxides' values were calculated beforehand in the DFT code, with the same PAW files. A threshold shift is the vacuum step of a blank, which is the same stack with a layer of HfO₂, less this stack's. The blank's layer has as many cations as this one. What HSE06 adds to the blank is taken from a blank with eight. No cell was tested for whether bonds still join the silica to the hafnia.", "check_against_measurements": "At this dose the method failed its check. With La, Al and Y, mean shifts from the blank were 0.37 V off, where predicting no shift gives 0.29, though the three came out in the measured order. From the stack with no layer, which wasn't the check's zero, they were 0.20 V off. The measured values were interpolated or scaled from other doses, and the other elements and quantities are unchecked at this one. No measured shift was compared for Ag. No measured shift was compared for Lu.", "limits": "There is no silicon channel, gate metal or fixed charge, and the layer was put at the interface by hand. The potentials have no explicit long-range electrostatics. PET-MAD's energies favour large dipoles more than r²SCAN's do, so it probably exaggerates differences between layers. The slab's free faces can set its gap. The melt's height is fixed by an assumed volume for each oxide, which the added thickness mostly repeats.", "note": "This is one small glass. Its step scatters from glass to glass by 0.6 to 1.2 V, depending on the layer, so only the mean of many is a prediction. A state's shares are as the DFT code divides it among the atoms, and another division would give other shares.", "zero_of_the_shifts": "The blank only adds HfO₂ to HfO₂, which should shift nothing, yet its vacuum step lies 0.41 ± 0.05 V from that of the stack with no layer, for an unknown cause. So the zero of these shifts is unsure by about that much, and those from the blank were mostly more negative than the measured ones.", "threshold_shift_of_all_cells_V": {"mean": -1.001, "standard_error": 0.092, "cells": 122, "mean_from_the_stack_with_no_layer": -0.573}, "r2SCAN": {"vacuum_step_hafnia_less_silica_eV": 1.355, "slab_gap_eV": 1.801, "highest_filled_state_shares": {"Si": 0.0, "O": 0.66, "Hf": 0.03, "Lu": 0.01, "Ag": 0.3}, "lowest_empty_state_shares": {"Si": 0.02, "O": 0.38, "Hf": 0.04, "Lu": 0.02, "Ag": 0.55}, "threshold_shift_V": -3.117, "largest_force_left_eV_per_angstrom": 0.104, "dopants": {"Ag": {"effective_coordination_number": 3.58, "oxygen_bond_angstrom": 2.314, "share_of_its_oxygens_on_Si": 0.46, "share_of_its_oxygens_on_Hf": 0.46}, "Lu": {"effective_coordination_number": 4.74, "oxygen_bond_angstrom": 2.172, "share_of_its_oxygens_on_Si": 0.21, "share_of_its_oxygens_on_Hf": 0.75}}, "Si_O_Si_bridges": 44, "oxygens_on_one_Si": 8, "O_O_bonds": 0}, "structure_from_the_learned_potentials": {"cell_angstrom": [10.5, 10.5, 30.0], "elements": "Si O O Si O O O O O O O O O O Si O O O O Si O Si O Si O O O Si O O Si O Si Si O O O O O Si O O Si Si Si Si Si O O O O O O Si Si O O O Si Si Si Si O O O O O O Si Si O O O O Hf O O Hf Hf O O Hf O O O O O Hf Hf O O Hf Hf O O Hf O O O O O Hf O O O Hf Hf Hf O O Hf O O O Hf O O O O O O O O Hf O Hf Hf Hf Hf O O O O O O O O Hf Hf Hf Hf O O O O Lu Lu Lu O O O Lu O Ag Lu Ag Ag O Ag O O O O O Ag O Lu Ag", "tags": "100111110011010010000000101011011001100100010100000110010011110011111001221221222221111112221121211121212221121212221122112211212111221212221111111111111111111111111111", "positions_angstrom": [[5.619, 5.459, 9.964], [6.033, 1.217, 6.341], [3.886, 8.082, 8.657], [3.266, 4.99, 11.999], [1.642, 1.874, 12.552], [10.427, 8.978, 11.748], [0.037, 0.072, 9.629], [7.445, 2.124, 11.177], [4.447, 2.524, 8.068], [1.002, 2.716, 5.304], [4.193, 1.015, 12.038], [9.347, 4.103, 11.579], [8.086, 0.843, 8.027], [1.404, 8.102, 9.755], [3.244, 1.565, 8.597], [6.092, 9.52, 7.873], [1.704, 4.596, 11.633], [9.304, 9.105, 8.076], [6.905, 5.936, 6.07], [1.547, 9.244, 5.908], [5.449, 5.414, 8.32], [9.769, 4.477, 8.537], [0.288, 3.91, 7.437], [2.596, 6.413, 6.031], [6.498, 0.106, 12.466], [10.462, 9.365, 5.629], [8.158, 10.228, 10.426], [6.982, 0.121, 7.043], [5.524, 6.972, 13.946], [4.106, 4.982, 10.523], [2.14, 1.703, 5.919], [10.386, 6.423, 11.939], [4.059, 7.592, 13.481], [4.805, 9.402, 8.844], [7.857, 9.764, 5.975], [8.928, 3.282, 9.225], [0.325, 7.863, 14.194], [8.753, 5.523, 7.847], [1.642, 5.239, 5.433], [2.597, 1.225, 11.531], [5.622, 3.816, 6.168], [9.032, 7.354, 6.012], [8.516, 5.862, 6.283], [7.887, 0.641, 11.752], [4.952, 2.414, 6.517], [0.866, 9.466, 10.531], [9.152, 8.893, 6.441], [4.192, 6.049, 6.012], [2.104, 0.169, 5.367], [2.278, 7.878, 5.326], [9.487, 4.816, 5.422], [2.787, 2.03, 10.071], [8.538, 7.585, 13.288], [5.515, 5.344, 6.684], [2.284, 7.912, 8.408], [5.289, 9.688, 10.336], [2.138, 6.531, 7.586], [2.01, 1.713, 7.555], [9.009, 10.379, 9.047], [10.094, 7.77, 12.773], [0.193, 5.031, 11.268], [8.115, 3.48, 10.63], [3.814, 0.082, 8.435], [1.738, 9.137, 7.512], [0.21, 5.191, 9.639], [8.998, 0.95, 12.836], [3.24, 6.516, 12.583], [2.196, 10.21, 11.05], [5.064, 10.118, 11.86], [0.465, 4.179, 5.847], [3.65, 2.209, 5.57], [4.353, 8.92, 12.605], [7.313, 10.06, 24.629], [2.065, 3.049, 24.647], [10.099, 6.813, 19.166], [2.065, 10.054, 24.634], [4.508, 6.546, 24.696], [9.287, 7.317, 15.439], [5.937, 3.049, 23.155], [9.752, 3.053, 24.693], [7.312, 3.056, 24.623], [0.692, 10.054, 23.163], [9.754, 6.556, 24.686], [0.574, 3.047, 21.099], [9.097, 5.298, 15.311], [5.98, 3.002, 20.952], [2.85, 2.832, 19.885], [4.711, 3.48, 19.227], [1.871, 4.53, 20.453], [2.065, 6.556, 24.645], [4.508, 3.044, 24.69], [0.694, 3.055, 23.172], [5.015, 6.782, 19.374], [3.81, 8.307, 19.995], [10.078, 4.804, 22.877], [2.01, 8.408, 20.584], [2.101, 8.302, 22.683], [0.978, 10.115, 21.039], [1.146, 8.269, 18.808], [7.391, 7.67, 16.081], [7.349, 8.303, 22.678], [10.025, 4.71, 17.005], [10.076, 8.305, 22.871], [8.795, 6.714, 20.692], [2.104, 4.806, 22.69], [8.607, 8.304, 24.26], [3.357, 1.296, 24.268], [7.644, 8.433, 20.605], [1.028, 6.552, 20.845], [7.351, 4.812, 22.674], [10.068, 1.289, 20.512], [4.508, 10.046, 24.693], [3.672, 5.289, 19.952], [9.754, 10.054, 24.686], [8.604, 1.304, 24.257], [7.348, 1.305, 22.671], [7.686, 0.616, 18.246], [6.085, 4.929, 18.977], [10.076, 1.307, 22.873], [4.821, 1.297, 22.872], [6.099, 10.016, 21.061], [2.484, 0.55, 17.068], [4.826, 4.8, 22.88], [3.357, 8.296, 24.269], [6.523, 8.255, 18.914], [5.288, 7.799, 15.972], [8.604, 4.804, 24.26], [6.943, 1.194, 20.235], [5.939, 10.05, 23.16], [1.023, 4.652, 18.622], [9.017, 8.48, 18.83], [5.33, 1.497, 18.937], [2.101, 1.309, 22.683], [4.825, 8.298, 22.878], [6.067, 6.71, 10.842], [7.314, 6.555, 24.639], [8.938, 5.123, 18.598], [0.695, 6.555, 23.168], [5.943, 6.55, 23.166], [3.36, 4.797, 24.273], [7.622, 9.279, 17.52], [6.214, 6.705, 21.045], [9.476, 9.376, 16.344], [5.688, 9.631, 16.643], [8.515, 2.554, 20.228], [5.546, 2.675, 13.324], [0.743, 9.892, 17.556], [7.005, 6.186, 12.701], [0.32, 1.101, 18.695], [3.877, 3.072, 17.428], [8.621, 10.354, 20.686], [1.862, 2.499, 17.871], [5.64, 1.912, 15.22], [1.013, 2.438, 14.426], [4.596, 1.056, 16.911], [3.573, 0.726, 20.792], [8.82, 3.205, 14.085], [0.428, 3.058, 16.33], [7.51, 1.741, 16.331], [6.841, 4.407, 10.307], [4.632, 6.779, 17.408], [6.966, 4.177, 13.184], [3.942, 3.94, 12.961], [10.411, 6.703, 17.022], [2.527, 4.415, 8.896], [3.549, 8.058, 14.924], [7.65, 4.74, 20.42], [9.286, 0.054, 14.646]]}, "structure_after_r2SCAN": {"cell_angstrom": [10.5, 10.5, 30.0], "elements": "Si O O Si O O O O O O O O O O Si O O O O Si O Si O Si O O O Si O O Si O Si Si O O O O O Si O O Si Si Si Si Si O O O O O O Si Si O O O Si Si Si Si O O O O O O Si Si O O O O Hf O O Hf Hf O O Hf O O O O O Hf Hf O O Hf Hf O O Hf O O O O O Hf O O O Hf Hf Hf O O Hf O O O Hf O O O O O O O O Hf O Hf Hf Hf Hf O O O O O O O O Hf Hf Hf Hf O O O O Lu Lu Lu O O O Lu O Ag Lu Ag Ag O Ag O O O O O Ag O Lu Ag", "tags": "100111110011010010000000101011011001100100010100000110010011110011111001221221222221111112221121211121212221121212221122112211212111221212221111111111111111111111111111", "positions_angstrom": [[5.638, 5.39, 9.963], [6.033, 1.217, 6.341], [3.886, 8.082, 8.657], [3.287, 4.905, 11.967], [1.636, 1.798, 12.536], [10.406, 8.95, 11.701], [0.033, 0.08, 9.618], [7.507, 2.054, 11.116], [4.447, 2.524, 8.068], [1.002, 2.716, 5.304], [4.189, 0.933, 12.032], [9.354, 4.141, 11.562], [8.086, 0.843, 8.027], [1.382, 8.08, 9.731], [3.244, 1.565, 8.597], [6.092, 9.52, 7.873], [1.736, 4.495, 11.549], [9.304, 9.105, 8.076], [6.905, 5.936, 6.07], [1.547, 9.244, 5.908], [5.449, 5.414, 8.32], [9.769, 4.477, 8.537], [0.288, 3.91, 7.437], [2.596, 6.413, 6.031], [6.507, 0.081, 12.448], [10.462, 9.365, 5.629], [8.146, 10.157, 10.403], [6.982, 0.121, 7.043], [5.529, 6.838, 13.892], [4.127, 4.922, 10.492], [2.14, 1.703, 5.919], [10.565, 6.41, 11.954], [4.078, 7.487, 13.45], [4.805, 9.402, 8.844], [7.857, 9.764, 5.975], [8.963, 3.271, 9.232], [0.332, 7.901, 14.167], [8.753, 5.523, 7.847], [1.642, 5.239, 5.433], [2.606, 1.168, 11.519], [5.622, 3.816, 6.168], [9.032, 7.354, 6.012], [8.516, 5.862, 6.283], [7.912, 0.584, 11.734], [4.952, 2.414, 6.517], [0.854, 9.449, 10.509], [9.152, 8.893, 6.441], [4.192, 6.049, 6.012], [2.104, 0.169, 5.367], [2.278, 7.878, 5.326], [9.487, 4.816, 5.422], [2.805, 2.005, 10.077], [8.57, 7.505, 13.186], [5.515, 5.344, 6.684], [2.284, 7.912, 8.408], [5.311, 9.663, 10.325], [2.138, 6.531, 7.586], [2.01, 1.713, 7.555], [9.004, 10.372, 9.049], [10.126, 7.744, 12.749], [0.233, 5.016, 11.254], [8.132, 3.453, 10.646], [3.814, 0.082, 8.435], [1.738, 9.137, 7.512], [0.21, 5.213, 9.622], [9.041, 0.859, 12.789], [3.245, 6.431, 12.535], [2.208, 10.168, 10.996], [5.079, 10.05, 11.861], [0.465, 4.179, 5.847], [3.65, 2.209, 5.57], [4.395, 8.822, 12.571], [7.37, 9.969, 24.578], [2.122, 2.958, 24.595], [10.136, 6.756, 19.146], [2.122, 9.963, 24.583], [4.566, 6.455, 24.644], [9.328, 7.274, 15.425], [5.994, 2.958, 23.104], [9.81, 2.962, 24.641], [7.37, 2.966, 24.571], [0.749, 9.964, 23.112], [9.811, 6.465, 24.635], [0.618, 2.972, 21.042], [9.156, 5.262, 15.248], [6.025, 2.927, 20.896], [2.875, 2.759, 19.825], [4.747, 3.387, 19.192], [1.912, 4.455, 20.422], [2.122, 6.465, 24.594], [4.566, 2.953, 24.639], [0.752, 2.964, 23.12], [5.055, 6.676, 19.331], [3.845, 8.192, 19.948], [10.135, 4.713, 22.826], [2.057, 8.317, 20.55], [2.158, 8.211, 22.632], [1.029, 10.033, 20.976], [1.174, 8.19, 18.781], [7.412, 7.612, 15.985], [7.406, 8.212, 22.627], [10.089, 4.671, 16.99], [10.133, 8.214, 22.82], [8.846, 6.633, 20.655], [2.161, 4.716, 22.639], [8.664, 8.213, 24.209], [3.414, 1.206, 24.217], [7.672, 8.354, 20.564], [1.072, 6.463, 20.793], [7.408, 4.721, 22.622], [10.111, 1.211, 20.482], [4.565, 9.956, 24.642], [3.719, 5.192, 19.911], [9.811, 9.963, 24.634], [8.661, 1.213, 24.206], [7.405, 1.214, 22.62], [7.696, 0.526, 18.186], [6.121, 4.833, 18.908], [10.134, 1.216, 22.822], [4.878, 1.206, 22.82], [6.155, 9.918, 21.002], [2.5, 0.47, 17.028], [4.884, 4.709, 22.829], [3.414, 8.205, 24.217], [6.545, 8.158, 18.862], [5.305, 7.709, 15.942], [8.662, 4.713, 24.209], [6.982, 1.113, 20.212], [5.996, 9.959, 23.109], [1.06, 4.581, 18.557], [9.033, 8.397, 18.779], [5.343, 1.386, 18.922], [2.158, 1.218, 22.632], [4.882, 8.207, 22.826], [6.115, 6.626, 10.838], [7.371, 6.464, 24.588], [8.966, 5.057, 18.539], [0.752, 6.464, 23.117], [6.0, 6.459, 23.114], [3.417, 4.706, 24.222], [7.625, 9.193, 17.489], [6.258, 6.606, 20.982], [9.484, 9.31, 16.315], [5.686, 9.534, 16.604], [8.553, 2.467, 20.182], [5.575, 2.556, 13.307], [0.759, 9.823, 17.544], [7.051, 6.077, 12.701], [0.356, 1.048, 18.656], [3.92, 2.976, 17.385], [8.664, 10.271, 20.623], [1.889, 2.438, 17.84], [5.656, 1.809, 15.185], [1.009, 2.308, 14.416], [4.604, 0.954, 16.913], [3.576, 0.61, 20.737], [8.811, 3.161, 14.2], [0.454, 3.003, 16.273], [7.511, 1.683, 16.332], [6.828, 4.3, 10.228], [4.648, 6.683, 17.352], [7.014, 4.039, 13.071], [3.965, 3.84, 12.905], [10.45, 6.661, 16.976], [2.503, 4.416, 8.915], [3.558, 7.959, 14.875], [7.684, 4.646, 20.369], [9.298, 0.03, 14.641]]}, "run_times": ["melt and quench of 2 cells with the learned potential PET-MAD, 64 runs (168 atoms): 2,308 to 5,326 s each on 4 vCPUs (AMD EPYC, Intel Xeon).", "r²SCAN relaxation, 125 runs (168 atoms): 147 to 1,434 s each on 16 vCPUs (AMD EPYC, Intel Xeon).", "HSE06 single point, 4 runs (168 atoms): 546 to 1,213 s each on 16 vCPUs (AMD EPYC, Intel Xeon)."]}